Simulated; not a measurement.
{"formula": "CsGdAuTe3", "space_group": "Cmcm", "property": "Mössbauer parameters", "of": {"nucleus": "155Gd"}, "method": {"name": "r²SCAN+rVV10", "program": "dft", "known_error": "In our tests its isomer shifts missed 17 measured ones by 0.02 mm/s on average, of a range of 0.7."}, "notes": ["The parameters are for atoms at rest. Velocities are for the γ ray of 86.5 keV. The coupling is eQVzz, for the ground level's tabulated quadrupole moment Q of +1270 mb (Stone, IAEA, INDC(NDS)-0833, 2021).", "The isomer shift is against a source in SmPd₃, from the density at the nucleus by a straight line that is fitted to the measured shifts of 17 sites. Thirteen of those sites are in closely related silicides, and none is in an oxide. In our tests on three metals, Vzz was 0.4 to 1.6 times the measured one.", "Spin–orbit coupling is left out, which can move the gradients at and beside Gd, Au and Te. In our tests it moved some heavy elements' by next to nothing, and Bi's in Bi₂Se₃ by over half.", "The gradients are those of the magnetic state, whose order, uneven filling of the orbitals or slight distortion can give a site a gradient or an asymmetry that the structure's symmetry forbids."], "caution": "The crystal's structure or ground state is in some doubt; see the notes after the results.", "values": {"sites": {"Gd": {"isomer_shift_mm_per_s": 0.55, "quadrupole_coupling_mm_per_s": -2.72, "Vzz_1e21_V_per_m2": -6.19, "asymmetry": 0.7, "Vzz_axis": "at 57° to its shortest bond (to Te)"}}}, "structure": {"cell": {"a": 4.248, "b": 17.425, "c": 11.366}, "sites": [["Cs", "4c", 0, 0.2498, 0.25], ["Gd", "4a", 0, 0, 0], ["Au", "4c", 0, 0.5353, 0.25], ["Te", "4c", 0, 0.9324, 0.25], ["Te", "8f", 0, 0.3753, 0.5515]], "relaxed_in": "r²SCAN+rVV10", "starting_structure": "a calculated one from the Open Quantum Materials Database"}, "ground_state": {"method": "r²SCAN+rVV10", "program": "dft", "energy_above_hull_meV_per_atom": 48, "magnetic_order": "antiferromagnetic", "kind_of_order_is_decided_in_this_method": false}, "notes_on_the_results": {"notes": ["No hyperfine field is given, since in our tests at Eu and Gd its contact part was 3 to 8 times the whole measured field.", "The remaining notes are on the crystal's structure and ground state.", "The magnetic order is undecided, since the lowest states are too close to rank with confidence.", "r²SCAN+rVV10 can choose the wrong magnetic order in a metal."]}, "run_times": {"this_property": ["r²SCAN+rVV10 single point with electric field gradients, 3 runs (24 atoms, spin-polarised): from 5.6 min to 16 min (both of those: 120 k-points) on 16 vCPUs (Intel Xeon), summing to 32 min."]}}